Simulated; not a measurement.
{"formula": "C4H7NO6P2S2", "space_group": "P-1", "property": "spin–orbit splittings at the band edges", "method": {"name": "r²SCAN with spin–orbit coupling", "program": "dft", "known_error": "In our tests on 11 semiconductors with no atom heavier than tellurium, r²SCAN's split-off energies were typically 5% under the measured ones (in Carrier and Wei, arXiv:cond-mat/0403409), while its gaps are usually too narrow, and its spin splittings have had only one test against measurement (Sakano et al., arXiv:1205.3005)."}, "notes": ["The bands, and so the gap, were made self-consistent with spin–orbit coupling, with no atom moved.", "The crystal has an inversion, which with time reversal keeps every level twofold, so no band's spins are split.", "Coordinates of k are in the reciprocal axes of the conventional cell.", "The remaining notes are on the crystal's structure and ground state.", "The gap in r²SCAN+rVV10 is typically 20 to 30% too narrow, by our tests."], "structure": {"cell": {"a": 7.29, "b": 7.718, "c": 8.952, "alpha": 68.11, "beta": 85.3, "gamma": 82.59}, "sites": [["C", "2i", 0.1895, 0.0154, 0.3771], ["C", "2i", 0.2431, 0.8588, 0.5038], ["C", "2i", 0.2614, 0.252, 0.8128], ["C", "2i", 0.2633, 0.1497, 0.5481], ["H", "2i", 0.0167, 0.6691, 0.9051], ["H", "2i", 0.1382, 0.0241, 0.2646], ["H", "2i", 0.1408, 0.3063, 0.3252], ["H", "2i", 0.2404, 0.7147, 0.5165], ["H", "2i", 0.2752, 0.0982, 0.8639], ["H", "2i", 0.2654, 0.7834, 0.1605], ["H", "2i", 0.4279, 0.3721, 0.1237], ["P", "2i", 0.0223, 0.3396, 0.8475], ["P", "2i", 0.4463, 0.3215, 0.896], ["O", "2i", 0.0136, 0.5509, 0.7964], ["O", "2i", 0.0208, 0.7546, 0.9666], ["O", "2i", 0.0973, 0.7326, 0.2408], ["O", "2i", 0.3702, 0.297, 0.0694], ["O", "2i", 0.3892, 0.8299, 0.0945], ["O", "2i", 0.4881, 0.518, 0.7956], ["N", "2i", 0.2006, 0.1766, 0.405], ["S", "2i", 0.3109, 0.3357, 0.5955], ["S", "2i", 0.3123, 0.9154, 0.6573]], "relaxed_in": "r²SCAN+rVV10", "starting_structure": "a measured one from the Crystallography Open Database"}, "values": {"r²SCAN_gap_without_the_coupling_eV": 3.05, "r²SCAN_gap_with_the_coupling_eV": 3.05, "valence_top_at": "zone-boundary point k = (0.5, 0, 0.5)", "conduction_bottom_at": "near k = (0.08, 0.33, 0.08)", "valence_spin_splitting_meV": 0, "valence_spin_splitting_coefficient_α_eV_Å": 0, "conduction_spin_splitting_meV": 0, "conduction_spin_splitting_coefficient_α_eV_Å": 0}, "ground_state": {"method": "r²SCAN+rVV10", "program": "dft", "energy_above_hull_meV_per_atom": 165, "magnetic_order": "none"}, "notes_on_the_results": {"notes": ["Without the coupling, neither edge is a threefold level that lies clear of the other bands, so no split-off energy is given."]}, "run_times": {"this_property": ["r²SCAN single point, 2 runs (44 atoms): 7 s (24 k-points) and 15 s (100 k-points) on 16 vCPUs (AMD EPYC).", "r²SCAN single point with band energies, 3 runs (44 atoms, 24 k-points): from 10 s (bands at 30 k-points) to 27 s (bands at 108 k-points) on 16 vCPUs (AMD EPYC), summing to 51 s.", "r²SCAN+SOC single point with band energies (44 atoms, 24 k-points, with a search for the band edges over many further k-points): 19 s on 16 vCPUs (AMD EPYC).", "Together these used 25 vCPU-minutes."]}}